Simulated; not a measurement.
{"formula": "OsF6", "space_group": "Pnma", "property": "orbital make-up of the electronic states", "method": {"name": "r²SCAN+rVV10, with Löwdin's projections of the states", "program": "our DFT code", "known_error": "In our tests on 61 crystals, our DFT code and VASP agreed within 0.05 eV on a centre and 1 point on a share nine times in ten, but another choice of orbitals often changes a share by 10 to 60% of itself, and typically moves a centre by 0.1 eV, or by 0.3 for an early metal's d and 0.7 for a metal's p."}, "notes": ["Our DFT code projects the states on free atoms' orbitals, made orthogonal by Löwdin's method, and our own script averages over energy, so counts and shares are approximate.", "A shell's centre is the mean energy of the middle 80% of its filled states, over all its element's atoms, and its marks are the means around their 10% and 90% points. Its count includes its share of the bonds, so a formally empty shell has one too.", "What a shell has below the lowest energy that is counted, as in the 2s bands of N, O and F, is left out, so its count can be short.", "Energies are from the valence-band top, and states are counted down to −12 eV. A shell may have gaps between its marks, so its centre is a mean and needn't be a level. Weight in a distant band can pull a mark far out, and the centre too.", "The shares of the highest filled and the lowest empty state are means over any states that are degenerate with them. Those within 0.3 eV can differ, since a flatter band nearby can outweigh that state.", "The rest of the states lies in shells that aren't named, such as most elements' outer s, or in no orbital, as between the atoms. Most metals' empty p shells aren't projected on, so their neighbours' counts and shares take in part of that weight.", "These states are calculated without spin–orbit coupling, which would split Os 5d.", "The remaining notes are on the crystal's structure and ground state.", "Without a U, the gap in r²SCAN+rVV10 of a compound with moments on an open d shell can be several times too narrow.", "The magnetic orders were compared without spin–orbit coupling, which is strong on Os, and can change which is lowest.", "r²SCAN+rVV10 can choose the wrong magnetic order, or give one to a crystal that really has none."], "caution": "The crystal's structure or ground state is in some doubt; see the notes after the results.", "structure": {"cell": {"a": 9.132, "b": 8.38, "c": 4.82}, "sites": [["Os", "4c", 0.1275, 0.25, 0.0869], ["F", "4c", 0.0079, 0.25, 0.7777], ["F", "4c", 0.247, 0.25, 0.3967], ["F", "8d", 0.0117, 0.0947, 0.242], ["F", "8d", 0.2437, 0.0948, 0.9334]], "relaxed_in": "r²SCAN+rVV10", "starting_structure": "a measured one from the Crystallography Open Database"}, "values": {"filled_shells": {"Os 5d": {"electrons_per_atom": 4.7, "centre_eV": -5.7, "lower_mark_eV": -7.5, "upper_mark_eV": -0.1}, "F 2p": {"electrons_per_atom": 5.4, "centre_eV": -4.18, "lower_mark_eV": -6.9, "upper_mark_eV": -2.7}}, "shares_within_0.3_eV_of_the_valence_band_top_percent": {"Os 5d": 50, "F 2p": 49, "the rest": 2}, "shares_within_0.3_eV_of_the_conduction_band_bottom_percent": {"Os 5d": 52, "F 2p": 46, "the rest": 2}, "shares_of_the_highest_filled_state_percent": {"F 2p": 51, "Os 5d": 48, "the rest": 1}, "shares_of_the_lowest_empty_state_percent": {"Os 5d": 53, "F 2p": 45, "the rest": 2}}, "ground_state": {"method": "r²SCAN+rVV10", "program": "our DFT code", "energy_above_hull_meV_per_atom": 0, "magnetic_order": "antiferromagnetic"}, "notes_on_the_results": {"notes": ["The remaining notes are on the crystal's structure and ground state.", "Its volume ends 7% smaller than in the measured structure from which it began. The calculation leaves out thermal and zero-point expansion.", "In its magnetic order, a distortion shifts atoms by up to 0.03 Å, which is averaged out in the structure that is given.", "The ground state's band edges weren't searched for again with spin–orbit coupling, so its gap with that may be too wide."]}, "run_times": {"this_property": ["Our DFT code, r²SCAN+rVV10 single point with density of states (56 atoms, 72 k-points, 288-point k-mesh for the density of states, spin-polarised): 5.9 min on 16 vCPUs (AMD EPYC)."]}}